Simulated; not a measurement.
{"formula": "Mn3Ge", "space_group": "P6_3/mmc", "property": "dilute substitutional solute", "of": {"solute": "Sn"}, "method": {"name": "r²SCAN supercell, relaxed in a fixed cell and corrected for its strain", "program": "dft", "known_error": "In pure non-magnetic metals, plain r²SCAN missed 22 measured heats of solution by 0.13 eV on average and up to 0.5, 32 changes of volume by 0.6 Å³ and up to 3.8, with transition metals' the worst, and 18 bindings with a vacancy by 0.07 eV and up to 0.2, and all three heats at saturation were 0.3 to 0.7 eV too high; no compound was checked; no magnet was checked in this functional."}, "notes": ["One atom of Sn took the place of one of Ge or Mn in a ferrimagnetic supercell of 64 atoms that repeats every 10.3 Å, and the atoms were relaxed in the fixed cell. Each of three unlike sites was calculated.", "No site between the atoms was calculated. Each relaxation kept its starting symmetry, so a lower form with less would have been missed. Zero-point motion and the entropy of vibrations are left out.", "The remaining notes are on the crystal's structure and ground state.", "A real form can lie above another if it is made at high pressure or temperature. DFT can also misrank two forms, as r²SCAN puts rutile above anatase, and hcp Co above bcc.", "r²SCAN can give a metal moments that are too large, or that the real one lacks, and can choose the wrong order.", "r²SCAN's large moments on Mn made several metals' volumes over 5% too large in our tests."], "caution": "Some of these results are doubtful; see the notes after them.", "values": {"replaces": "Ge", "heat_of_solution_from_its_element_eV": 0.19, "chemical_potential_of_the_replaced_atom_for_that_heat_from_its_element_eV": -0.48, "heat_of_solution_at_saturation_eV": 0.28, "change_of_volume_Å3_per_solute_atom": 11.4}, "structure": {"cell": {"a": 5.35, "c": 4.41}, "sites": [["Mn", "6h", 0.8339, 0.6678, 0.25], ["Ge", "2c", "1/3", "2/3", 0.25]], "relaxed_in": "r²SCAN", "starting_structure": "a calculated one from the Materials Project"}, "ground_state": {"method": "r²SCAN", "program": "dft", "energy_above_hull_meV_per_atom": 36, "magnetic_order": "ferrimagnetic"}, "notes_on_the_results": {"notes": ["Its heat of solution on Ge is 0.19 eV, counted from grey Sn (space group Fd-3m). That is for the growth of the host that favours the solute most, with a chemical potential, counted from the element at 0 K, of −0.48 eV for Ge, in equilibrium with solid Mn₄Ge from our own calculations. It would be 1.61 eV on Mn and 1.71 eV on Mn, in the growth that favours each. At saturation the heat on Ge is 0.28 eV, with chemical potentials, counted from the elements at 0 K, of −0.09 eV for Sn and −0.48 eV for Ge, in equilibrium with solid Mn₃Sn (structure by analogy). That heat depends on how stable solid Mn₃Sn really is, for which only a predicted structure was used. The higher that is, the less dissolves. The host lies 36 meV per atom above its competing phases, which set the chemical potentials. Its own atoms' are on average that much higher, and one element's may be several times that, which would shift the heats. r²SCAN puts grey tin about 0.1 eV too low beside the metal, which raises a heat that is counted from it.", "Relaxing moves the nearest atoms: 12 Mn by 0.06 Å outwards on average. By the cell's stress and the host's bulk modulus, each atom of Sn would swell the crystal by 11.4 Å³, or 83% of a mean atom's volume. For the fixed cell's strain, 0.02 eV has been taken off its energy there. For so large a misfit, larger cells changed the heats by up to 0.2 eV in our tests. The Sn has next to no moment. It changes the crystal's net moment by −0.39 μB.", "The remaining notes are on the crystal's structure and ground state.", "Another structure of this formula, one from our own calculations in space group I4/mmm, lies 29 meV per atom below the crystal.", "A non-collinear magnetic order, of which none was calculated, is likely to be lower.", "In its magnetic order, a distortion strains the crystal by up to 0.6% and shifts atoms by up to 0.06 Å, which is averaged out in the structure that is given."]}, "run_times": {"this_property": ["Choice of a supercell: 2 s on 16 vCPUs (Intel Xeon).", "r²SCAN single point (8 atoms, 1,536 k-points, spin-polarised): 42 s on 4 vCPUs (Intel Xeon 6975P-C).", "r²SCAN single point, 4 runs (spin-polarised): from 21 s (8 atoms, 1,536 k-points) to 9.7 min (64 atoms, 192 k-points) on 16 vCPUs (AMD EPYC), summing to 18 min.", "r²SCAN single point (64 atoms, 192 k-points, spin-polarised): 6.6 min on 32 vCPUs (AMD EPYC).", "r²SCAN relaxation in a fixed cell, 6 runs (64 atoms, 3×3×3 k-mesh, spin-polarised): from 3.2 min (4 steps) to 4.7 min (6 steps) on 16 vCPUs (AMD EPYC), summing to 22 min.", "Together these used 14 vCPU-hours.", "Its runs, timed or not, include those on the perfect crystal, but not any shared ones behind its elements' energies and its competing phases."]}}